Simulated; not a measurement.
{"formula": "Fe2O3", "space_group": "R-3c", "property": "relaxed structure and ground state", "method": {"name": "r²SCAN+U (U = 2.5 eV on Fe)", "program": "dft", "in_general": "The crystal is relaxed with density functional theory in a plane-wave PAW code, using r²SCAN+U, with spin. That is r²SCAN, a meta-GGA functional, with Dudarev's U of 1.4 eV on Ti, 1 eV on V, 1 eV on Cr, 1.7 eV on Mn, 2.5 eV on Fe, 2.3 eV on Co, 2.4 eV on Ni, 2.7 eV on Mo and 3 eV on W. DFT starts from a learned potential's guess (PET-MAD or PET-OMat) where that lies near the starting structure, and from the starting structure too where the guess goes far. A few collinear magnetic orders are tried wherever a moment survives, and the relaxation keeps the starting symmetry unless such an order, or an order of the orbitals, lowers it. All this is at 0 K, for perfectly ordered crystals, without zero-point energy, spin–orbit coupling or long-range dispersion forces. Each U acts on the metal's d orbitals, made orthogonal to its neighbours' orbitals. Shinagawa et al. fitted the values to oxides' enthalpies and cathodes' voltages (2026, arXiv:2611.35542), and we refitted V's and Fe's to measured enthalpies, since theirs act on other orbitals and are too strong on these. With a U the d electrons can settle in several states. So where a magnetic ion's electrons have a choice of orbitals, or a magnet has little or no gap, the DFT code searches for the lowest state within the cell. Where its orbitals have less symmetry than the crystal, the atoms are free to follow. Bonding puts some charge into orbitals that are formally empty, most often under 0.4 of an electron for each orbital and spin, but up to about 0.75 in those that point at the anions around trivalent or tetravalent Mn or Ni. So a d shell's printed occupations add up to more than its ion's count, by about 0.3 for a divalent ion in an oxide, 1 for a trivalent one, 2 for a tetravalent one, and 2 to 4.5 where it is formally empty.", "caveats": ["The reference energies of O₂, F₂, Cl₂ and each metal with a U, and most values of U, were fitted to measured formation enthalpies, which may have included this crystal's.", "Iron's U was chosen here to suit measured enthalpies, one measured voltage and the measured band gap of Fe₂O₃."]}, "structure": {"cell": {"a": 5.048, "c": 13.785}, "sites": [["Fe", "12c", 0, 0, 0.145], ["O", "18e", 0.3055, 0, 0.25]], "relaxed_in": "r²SCAN+U (U = 2.5 eV on Fe)", "starting_structure": "a measured one from the Crystallography Open Database", "before_relaxation": {"space_group": "R-3c", "cell": {"a": 5.036, "c": 13.747}, "sites": [["Fe", "12c", 0, 0, 0.1448], ["O", "18e", 0.3061, 0, 0.25]]}}, "values": {"volume_Å3_per_atom": 10.14, "density_g_per_cm3": 5.23, "formation_energy_eV_per_atom": -1.703, "band_gap_eV": 2.44, "least_direct_gap_eV": 2.46, "magnetic_order": "antiferromagnetic", "net_spin_moment_μB_per_formula_unit": 0.0, "largest_atomic_spin_moment_μB": 3.89}, "measured": ["Measured at an unlisted temperature: a = 5.036 Å and c = 13.747 Å (Maslen et al., Acta Crystallographica B, 1994; COD 2101167). The relaxed volume is 0.8% larger. In the measured cell, the relaxed fractional coordinates put every atom within 0.01 Å of its measured place."], "notes_on_the_results": {"notes": ["Relaxed Fe₂O₃: space group R-3c, 10 atoms in the primitive cell, 10.14 Å³ per atom, 5.23 g/cm³", "Neighbours: Fe has 6 O (3 at 1.95 and 3 at 2.12 Å) [FeO₆ octahedron, angles 78 to 102°]. O has 4 Fe (2 at 1.95 and 2 at 2.12 Å). The shortest Fe–Fe distance is 2.90 Å.", "Formation energy: −1.703 eV per atom, from Fe's fitted energy and O₂'s fitted energy.", "Magnetism: antiferromagnetic, with no net moment. Spins are opposed in all of the Fe–Fe pairs at 2.90 Å and in none at 2.98 Å. The moments within atomic spheres, whose radii are about 0.4 of each atom's shortest bond and so grow with it, are Fe ±3.89 μB.", "This is the lowest state found from 13 collinear starts. On the structure relaxed from parallel spins, rougher runs with fewer k-points give the states these energies in meV per Fe, by the share of Fe–Fe pairs that are opposed: this order (all at 2.88 Å, none at 3.01 Å and all at 3.74 Å), −242; none at 2.88 Å, half at 3.01 Å and half at 3.74 Å, −172; none at 2.88 Å, 2/3 at 3.01 Å and 2/3 at 3.74 Å, −159; none at 2.88 Å, all at 3.01 Å and all at 3.74 Å, −145; parallel, 0. With each relaxed and with the full k-points, this state lies 254 meV per Fe below parallel spins. The list leaves out further states, from −131 up.", "Occupations of the d shells' natural orbitals, out of 1 for each spin, with U = 2.5 eV on Fe: Fe, majority 1.00 × 3, 0.99 × 2 and minority 0.26 × 2, 0.10 × 3.", "Band gap (r²SCAN+U): 2.44 eV, indirect, from a point near k = (0.16, 0.39, 0.09) to a point near k = (0.04, 0.46, 0.58). The least direct gap is 2.46 eV, at a point near k = (0.16, 0.4, 0.09). Here k is in the reciprocal axes of the conventional cell."]}, "run_times": {"this_calculation": ["r²SCAN+U single point, 17 runs: from 3 s (10 atoms, 4×4×4 k-mesh, light settings) to 23 s (20 atoms, 32 k-points, spin-polarised, light settings) on 4 vCPUs, summing to 2.5 min.", "r²SCAN+U relaxation (10 atoms, 108 k-points, spin-polarised, 5 steps): 8 s on 4 vCPUs (Intel Xeon 6975P-C).", "r²SCAN+U relaxation (10 atoms, 108 k-points, spin-polarised, 6 steps): 4 s on 16 vCPUs (AMD EPYC 9R45).", "r²SCAN+U single point with band energies, 3 runs (10 atoms, 432 k-points, spin-polarised): from 12 s (bands at 61 k-points) to 25 s (bands at 94 k-points) on 4 vCPUs, summing to 59 s.", "Together these used 15 vCPU-minutes."]}}